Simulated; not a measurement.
{"formula": "PdSbO4", "space_group": "Pnc2", "property": "plasma frequency and Fermi velocity", "method": {"name": "r²SCAN", "program": "The DFT code and BoltzTraP2 26.3.1", "known_error": "In our tests on 28 metals, its plasma frequencies missed the measured ones by 13% in the median and were mostly too high, most of all in the magnets Fe and FeSn, at 1.7 and 2.6 times the measured."}, "notes": ["BoltzTraP2 interpolated the bands from 2268 irreducible k-points. The sums over the Fermi surface are at 300 K, without spin–orbit coupling. The plasma frequency is Drude's, unscreened. All electrons are taken to have one mean free path λ, which isn't calculated. Correlations that make electrons heavier are left out.", "These are the figures of the magnetic order that is given, and can change much with that order.", "The remaining notes are on the crystal's structure and ground state.", "Without a U, r²SCAN can turn an insulating oxide or halide with moments into a metal.", "r²SCAN can give a metal moments that are too large, or that the real one lacks, and can choose the wrong order."], "caution": "Some of these results are doubtful; see the notes after them.", "structure": {"cell": {"a": 5.305, "b": 4.599, "c": 5.607}, "sites": [["Pd", "2a", 0, 0, 0], ["Sb", "2b", 0.5, 0, 0.3045], ["O", "4c", 0.1816, 0.227, 0.257], ["O", "4c", 0.3466, 0.7415, 0.5426]], "relaxed_in": "r²SCAN", "starting_structure": "a calculated one from the Alexandria database"}, "values": {"plasma_frequency_eV": 0.8, "rms_fermi_velocity_1e5_m_per_s": 1.04, "resistivity_times_mean_free_path_1e-16_ohm_m2": 90.5, "lowest_plasma_frequency_eV": 0.47, "highest_plasma_frequency_eV": 0.95, "resistivity_times_mean_free_path_along_best_axis_1e-16_ohm_m2": 69.2, "resistivity_times_mean_free_path_along_worst_axis_1e-16_ohm_m2": 183}, "ground_state": {"method": "r²SCAN", "program": "dft", "energy_above_hull_meV_per_atom": 23, "magnetic_order": "antiferromagnetic"}, "notes_on_the_results": {"notes": ["The plasma frequency is 0.95 eV along b, 0.89 along c and 0.47 along a, with a root mean square of 0.80. On their own k-mesh, these sums have 0.26 states per eV and atom at the Fermi level.", "The resistivity times λ is 69.2 × 10⁻¹⁶ Ω m² along b, 75.6 along c and 183 along a, with a harmonic mean of 90.5.", "In this method it has few carriers, whose number rests on a slight overlap of the bands, so these figures are only rough.", "The remaining notes are on the crystal's structure and ground state.", "The crystal lies 23 meV per atom above another structure of this formula, one from OQMD in space group I4_1md."]}, "run_times": {"this_property": ["r²SCAN single point with band energies, 14 runs (24 atoms, 384 k-points, spin-polarised): from 47 s (bands at 56 k-points) to 2.8 min (bands at 454 k-points) on 16 vCPUs (AMD EPYC), summing to 31 min.", "BoltzTraP2, band interpolation and Boltzmann transport, 5 runs (24 atoms, 8 bands): from 3 s (350 irreducible k-points) to 29 s (2,268 irreducible k-points) on 4 vCPUs, summing to 47 s.", "Together these used 8.2 vCPU-hours."]}}